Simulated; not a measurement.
{"formula": "Ni5PtZn2", "space_group": "Cmmm", "property": "magnetic ground state among collinear orders", "method": {"name": "r²SCAN", "program": "dft", "known_error": "On metals of V to Ni other than oxides and halides in our tests, it told rightly whether a magnet has a net moment or is an antiferromagnet in 82 of 96, made strong magnets' net moments 14% too large on average, and gave moments to 13 of 22 that have no magnetic order. Its competing phases and elements may have used any of our builds. Put on one zero, their energies agreed within 0.13 meV per atom in nine of ten, but about one magnetic run in fifty ended in another state."}, "notes": ["The moments are spins alone, and a site's is that within a sphere whose radius is about 0.4 of its atom's shortest bond.", "A label such as Ni1 counts that element's sites, in the structure's order.", "The values with spin–orbit coupling rest on a further run, with no atom moved and the spins started along c. All the others leave it out.", "Moments that are too large can reverse the polarisation's sign, as they do in iron.", "In our tests r²SCAN made most magnetic metals' net moments too large, a few by over half. A weak moment can be several times too large, and even a large one may not be real."], "caution": "Some of these results are doubtful; see the notes after them.", "values": {"magnetic_order": "ferromagnetic", "kind_of_order_is_decided_in_this_method": true, "net_moment_μB_per_formula_unit": 2.84, "magnetisation_T": 0.35, "site_moments_μB": {"Ni1": 0.56, "Ni2": 0.6, "Ni3": 0.62, "Pt": 0.15}, "spin_polarisation_at_fermi_level_percent": -55, "with_spin_orbit": {"sizes_of_spin_moments_μB": {"Ni": 0.6}, "net_spin_moment_μB_per_formula_unit": 2.84}, "without_it_on_the_same_k_points": {"sizes_of_spin_moments_μB": {"Ni": 0.6}, "net_spin_moment_μB_per_formula_unit": 2.86}, "list_of_orders": [{"order": "parallel spins", "energy_meV_per_magnetic_atom": 0}, {"order": "spins opposed in half of the Ni1–Ni3 pairs at 2.51 Å, none of the Ni3–Ni3 pairs at 3.54 Å and all of the Ni1–Ni1 pairs at 3.57 Å (0.4 μB on only 3/5 of the Ni)", "energy_meV_per_magnetic_atom": 50}, {"order": "spins opposed in none of the Ni2–Ni2 pairs at 3.57 Å and all at 3.60 Å (0.5 μB on only 2/5 of the Ni)", "energy_meV_per_magnetic_atom": 52}]}, "structure": {"cell": {"a": 7.201, "b": 7.318, "c": 3.565}, "sites": [["Ni", "2a", 0, 0, 0], ["Ni", "4e", 0.25, 0.25, 0], ["Ni", "4j", 0, 0.242, 0.5], ["Pt", "2b", 0.5, 0, 0], ["Zn", "4h", 0.2419, 0, 0.5]], "relaxed_in": "r²SCAN", "starting_structure": "a calculated one from the Alexandria database"}, "ground_state": {"method": "r²SCAN", "program": "dft", "energy_above_hull_meV_per_atom": 55}, "notes_on_the_results": {"notes": ["By their coarse meshes of k-points, the list's energies can be several meV off.", "The polarisation is averaged over about 0.1 eV, and is negative since it favours the minority spin.", "This is the lowest state found from 18 collinear starts. The list's distances and energies, per Ni, are from rougher runs with fewer k-points, on the structure relaxed from parallel spins. With the two compared states relaxed and with the full k-points, the best other state lies 51 meV per Ni higher. The list leaves out further states, from +52 up."]}}